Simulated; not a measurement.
{"formula": "Tl2PdBrCl3", "space_group": "Amm2", "property": "effective masses", "method": {"name": "r²SCAN+rVV10 without spin–orbit coupling or phonons, as the bare bands' conductivity masses, averaged over each edge's carriers at 300 K", "program": "The DFT code and BoltzTraP2 26.3.1"}, "notes": ["A carrier's mass is the harmonic mean over directions.", "The distance to the next band is the least at one k-point, among the states within 0.1 eV of the edge.", "Spin–orbit coupling on its heavy atoms can change the masses markedly.", "Coordinates of k are in the reciprocal axes of the conventional cell."], "caution": "Some of these results are doubtful; see the notes after them.", "values": {"electron_mass_mₑ": 0.86, "electron_masses_by_direction_mₑ": {"along c": 0.59, "along b": 0.66, "along a": 3.6}, "electron_density_of_states_mass_mₑ": 1.0, "effective_density_of_conduction_states_at_300_K_per_cm3": 2.7e+19, "conduction_bottom_at": "zone-boundary point k = (0, 1, 0)", "distance_to_the_next_conduction_band_eV": 2.8, "hole_mass_mₑ": 0.58, "hole_masses_by_direction_mₑ": {"along a": 0.44, "along b": 0.59, "along c": 0.8}, "hole_density_of_states_mass_mₑ": 0.56, "effective_density_of_valence_states_at_300_K_per_cm3": 1.1e+19, "valence_top_at": "Γ", "distance_to_the_next_valence_band_eV": 0.58}, "structure": {"cell": {"a": 4.167, "b": 10.334, "c": 9.893}, "sites": [["Tl", "4d", 0, 0.2417, 0], ["Pd", "2b", 0.5, 0, 0.2513], ["Br", "2b", 0.5, 0, 0.498], ["Cl", "2b", 0.5, 0, 0.0157], ["Cl", "4e", 0.5, 0.2239, 0.2508]], "relaxed_in": "r²SCAN+rVV10", "starting_structure": "a calculated one from the Open Quantum Materials Database"}, "ground_state": {"method": "r²SCAN+rVV10", "program": "dft", "energy_above_hull_meV_per_atom": 12, "magnetic_order": "none"}, "notes_on_the_results": {"notes": ["The gap of these bands, 0.84 eV, is well under HSE06's with spin–orbit coupling, 1.71, so their edges may be other states than the real ones, or have other shapes.", "The remaining notes are on the crystal's structure and ground state.", "In our tests on compounds of Rh, Ir, Pd, Pt or Au with oxygen or a halogen, so narrow a gap in r²SCAN+rVV10 was typically 45 to 65% narrower than HSE06's, which may itself be too wide."], "on_the_method": {"known_error": "These bands' gap is far from HSE06's, which our tests don't cover, and a light band's mass can then be off by a factor of two or more."}}, "run_times": {"this_property": ["r²SCAN+rVV10 single point with band energies, 2 runs (7 atoms, 120 k-points): 24 s (bands at 52 k-points) and 25 s (bands at 29 k-points) on 4 vCPUs (Intel Xeon).", "r²SCAN+rVV10 single point with band energies, 4 runs (7 atoms, 120 k-points): from 10 s (bands at 241 k-points) to 17 s (bands at 174 k-points) on 16 vCPUs (Intel Xeon), summing to 55 s.", "BoltzTraP2, band interpolation and Boltzmann transport (7 atoms, 2 bands, 456 irreducible k-points): 12 s on 4 vCPUs (AMD EPYC).", "Together these used 19 vCPU-minutes."]}}